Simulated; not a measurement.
{"formula": "Y6C2AsSe3", "space_group": "C2/m", "property": "orbital make-up of the electronic states", "method": {"name": "r²SCAN, with Löwdin's projections of the states", "program": "our DFT code", "known_error": "In our tests on 61 crystals, our DFT code and VASP agreed within 0.05 eV on a centre and 1 point on a share nine times in ten, but another choice of orbitals often changes a share by 10 to 60% of itself, and typically moves a centre by 0.1 eV, or by 0.3 for an early metal's d and 0.7 for a metal's p."}, "notes": ["Our DFT code projects the states on free atoms' orbitals, made orthogonal by Löwdin's method, and our own script averages over energy, so counts and shares are approximate.", "A shell's centre is the mean energy of the middle 80% of its filled states, over all its element's atoms, and its marks are the means around their 10% and 90% points. Its count includes its share of the bonds, so a formally empty shell has one too.", "Energies are from the Fermi level, and states are counted down to −17 eV. A shell may have gaps between its marks, so its centre is a mean and needn't be a level. Weight in a distant band can pull a mark far out, and the centre too.", "Densities of states are of both spins, and are converged to about 5%, except beside narrow peaks and in dips. Those at the Fermi level are averaged over about 0.1 eV, so beside a steep edge they take in its tail.", "The rest of the states lies in shells that aren't named, such as most elements' outer s, or in no orbital, as between the atoms. Most metals' empty p shells aren't projected on, so their neighbours' counts and shares take in part of that weight.", "The d shell of Y is wide enough to take in part of the neighbours' states, so its weight in the filled states and at the Fermi level can be too high.", "These states are calculated without spin–orbit coupling, which would split Se 4p."], "structure": {"cell": {"a": 17.294, "b": 3.876, "c": 8.02, "beta": 104.98}, "sites": [["Y", "4i", 0.1696, 0, 0.1228], ["Y", "4i", 0.1787, 0, 0.5596], ["Y", "4i", 0.4806, 0, 0.7432], ["C", "4i", 0.33, 0, 0.6621], ["As", "2a", 0, 0, 0], ["Se", "2c", 0, 0, 0.5], ["Se", "4i", 0.3378, 0, 0.1677]], "relaxed_in": "r²SCAN", "starting_structure": "a calculated one from the Alexandria database"}, "values": {"filled_shells": {"Y 4d": {"electrons_per_atom": 1.9, "centre_eV": null, "lower_mark_eV": null, "upper_mark_eV": -1.2}, "C 2p": {"electrons_per_atom": 3.4, "centre_eV": -1.98, "lower_mark_eV": -2.9, "upper_mark_eV": -1.6}, "As 4s": {"electrons_per_atom": 1.5, "centre_eV": -11.22, "lower_mark_eV": -11.4, "upper_mark_eV": -10.6}, "As 4p": {"electrons_per_atom": 3.9, "centre_eV": -3.01, "lower_mark_eV": -4.6, "upper_mark_eV": -2.0}, "Se 4p": {"electrons_per_atom": 4.7, "centre_eV": -4.24, "lower_mark_eV": -5.4, "upper_mark_eV": -2.7}}, "states_at_the_fermi_level_per_eV_per_atom": 0.18, "mean_states_per_eV_per_atom_in_ranges_from_the_fermi_level": {"−1.5 to 0 eV": 0.079, "−0.3 to 0 eV": 0.16, "0 to 0.3 eV": 0.26, "0 to 1.5 eV": 0.31}, "shares_at_the_fermi_level_percent": {"Y 4d": 85, "Se 4p": 5, "C 2p": 4, "As 4p": 3, "the rest": 4}, "states_at_the_fermi_level_per_eV_per_atom_of_its_element": {"Y 4d": 0.3, "C 2p": 0.045, "As 4s": 0.001, "As 4p": 0.055, "Se 4p": 0.037}}, "ground_state": {"method": "r²SCAN", "program": "our DFT code", "energy_above_hull_meV_per_atom": 15, "magnetic_order": "none"}, "notes_on_the_results": {"notes": ["Part of Y 4d lies far down, among the s bands, which pull its lower mark down to −9.9 eV, and can pull its centre too, which comes out at −3.50 eV, so neither is given as a value.", "Within 1.5 eV of the Fermi level the density of states, per eV and atom and averaged over about 0.1 eV, is highest (0.44) at the upper end of that range. Within 1.5 eV of the Fermi level it is lowest (0.002) at −1.00 eV."]}, "run_times": {"this_property": ["Our DFT code, r²SCAN single point with density of states (12 atoms, 500 k-points, 2,601-point k-mesh for the density of states): 88 s on 16 vCPUs (AMD EPYC)."]}}